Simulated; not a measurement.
{"material": "amorphous Si₅₀H₄₀N₁₀ at 1.798 g/cm³", "nominal_atomic_percent": {"H": 40.0, "N": 10.0, "Si": 50.0}, "how_its_cells_were_made": "Learned potentials (NEPs) cooled 6 melts of about 140 atoms (starting temperature 2600 to 3000 K) at 5.8 to 24 K/ps, at the stated density. Of several coolings of each, the amorphous one of lowest energy was annealed by the learned potential PET-MAD. The amorphous ones were 5 from NEP89 and 1 from the NEP fitted to PBEsol. VASP, in r²SCAN+rVV10 without spin, then relaxed each glass's atoms at 0 K. Springs hindered gas molecules from forming while it was hot. The density is an input. So fast a quench leaves far more dangling bonds than a real film has, and the composition may really crystallise or unmix.", "caution": "Some of these results are doubtful; see the notes after them.", "cell": "Number 2 of 6. One cell's values scatter about the glass's.", "atoms_in_the_cell": {"H": 56, "N": 14, "Si": 70}, "structure": {"method": "A learned potential's quench, last relaxed in r²SCAN+rVV10 by our DFT code.", "cubic_cell_side_angstrom": 12.701, "positions_angstrom": {"H": [[6.17, 4.9, 5.15], [4.86, 7.58, 2.74], [11.78, 5.56, 12.57], [1.15, 5.29, 11.07], [6.12, 9.54, 7.1], [9.28, 8.7, 10.09], [10.04, 11.95, 10.71], [8.63, 4.95, 4.21], [10.33, 1.35, 8.87], [6.44, 8.88, 10.49], [7.98, 6.97, 7.36], [10.51, 4.28, 11.02], [12.33, 3.19, 9.24], [3.35, 0.48, 2.67], [6.21, 2.49, 8.96], [3.38, 7.05, 10.19], [10.95, 2.74, 3.24], [3.86, 8.71, 8.15], [6.28, 5.95, 10.17], [6.01, 9.69, 3.17], [7.36, 4.34, 11.01], [5.87, 7.4, 0.58], [8.11, 3.0, 7.12], [2.65, 11.12, 11.39], [0.56, 12.34, 3.8], [11.1, 2.55, 12.37], [0.58, 3.51, 12.4], [1.34, 5.8, 0.54], [5.12, 4.03, 1.06], [2.67, 6.34, 2.41], [11.11, 10.44, 3.21], [10.36, 6.41, 8.57], [6.33, 10.05, 0.68], [7.81, 6.64, 11.22], [9.97, 3.41, 5.61], [3.39, 6.73, 4.17], [7.97, 10.85, 2.29], [10.39, 12.52, 1.11], [9.05, 3.53, 0.75], [8.99, 12.02, 8.31], [8.05, 10.9, 10.36], [6.98, 4.72, 8.2], [2.27, 8.38, 3.93], [2.73, 11.57, 1.1], [3.92, 4.11, 11.64], [8.71, 3.39, 10.78], [7.86, 2.53, 2.84], [4.17, 4.13, 4.1], [4.09, 8.13, 12.22], [10.16, 4.19, 7.88], [8.55, 5.19, 6.44], [9.14, 1.57, 12.69], [8.31, 9.7, 7.86], [4.1, 7.62, 5.37], [1.76, 0.15, 7.72], [5.52, 0.16, 0.65]], "N": [[6.35, 11.81, 8.34], [5.35, 1.83, 11.26], [1.97, 4.06, 8.79], [6.25, 9.35, 9.61], [5.68, 11.72, 11.07], [3.07, 6.33, 9.55], [7.72, 0.72, 10.14], [12.35, 2.86, 8.27], [7.35, 7.25, 8.11], [7.71, 3.39, 10.95], [3.9, 10.38, 4.65], [8.04, 11.94, 0.01], [3.64, 6.75, 5.14], [0.23, 6.18, 8.81]], "Si": [[9.03, 0.38, 0.86], [8.78, 6.54, 12.35], [11.29, 11.15, 10.56], [4.9, 0.3, 12.0], [7.71, 1.64, 6.64], [7.76, 10.43, 0.87], [0.68, 0.45, 0.56], [6.28, 12.61, 3.88], [2.31, 3.69, 5.52], [9.09, 0.56, 5.05], [9.92, 4.61, 6.48], [2.76, 5.88, 6.32], [6.03, 7.01, 2.01], [7.45, 12.01, 11.12], [2.38, 9.86, 3.93], [5.76, 1.81, 5.32], [1.01, 3.49, 7.52], [11.27, 0.75, 5.85], [12.36, 2.61, 0.46], [3.18, 10.32, 1.75], [9.17, 8.57, 0.82], [11.59, 1.31, 8.08], [11.51, 5.77, 3.27], [11.8, 11.37, 6.72], [10.69, 9.02, 9.68], [11.46, 8.76, 0.33], [12.06, 3.54, 2.63], [9.18, 5.74, 3.07], [2.43, 0.31, 6.38], [12.47, 10.89, 12.59], [5.44, 10.91, 9.56], [10.78, 5.68, 11.48], [1.57, 5.52, 9.68], [12.38, 7.72, 2.25], [5.67, 3.91, 4.15], [11.44, 6.79, 9.55], [11.73, 9.27, 3.92], [6.15, 4.65, 1.96], [1.63, 10.01, 11.45], [8.33, 4.77, 1.15], [6.76, 2.14, 10.32], [3.54, 10.17, 8.32], [3.89, 2.76, 10.98], [2.69, 1.17, 12.26], [6.35, 5.96, 8.68], [0.68, 0.76, 4.79], [1.39, 10.15, 9.09], [3.68, 3.44, 8.71], [10.21, 8.28, 5.43], [0.47, 8.91, 7.3], [8.12, 7.81, 2.84], [1.31, 2.68, 3.61], [1.73, 6.95, 1.42], [8.13, 1.06, 2.94], [3.77, 2.2, 6.62], [11.4, 6.21, 5.62], [4.95, 10.74, 3.28], [12.64, 12.01, 8.85], [7.76, 0.14, 8.49], [7.12, 8.92, 8.21], [4.1, 5.72, 8.27], [3.89, 11.16, 6.2], [7.92, 8.73, 4.98], [0.58, 6.63, 7.1], [6.17, 11.23, 6.73], [2.4, 1.38, 1.93], [10.85, 9.38, 7.36], [2.84, 8.6, 0.18], [7.84, 11.2, 5.12], [0.61, 10.17, 5.38]]}}, "density": {"method": "It's an input.", "g_per_cm3": 1.8}, "pressure": {"method": "The static pressure at that density, in r²SCAN+rVV10 by our DFT code.", "known_error": "It was within 1.5 GPa of VASP's in 19 films. It depends on the quench, and isn't a prediction of a deposited film's stress.", "gpa": 0.4}, "thermal_conductivity": {"method": "Calculated by the harmonic theory of Allen and Feldman, in r²SCAN+rVV10 without spin, by our plane-wave PAW DFT code. That relaxed the cell's atoms again at its volume, to 0.003 eV/Å, and found its force constants by perturbation theory, at 500 eV and the k-point (¼, ¼, ¼). They were interpolated to 4×4×4 wavevectors, with the long-ranged forces of the Born charges. A mode's diffusivity sums its couplings to the others by the heat flux, and we gave that sum's delta function a Gaussian's standard deviation of 1.1 meV, which is four spacings of the lower half of the modes. The modes have Bose–Einstein statistics, and the structure is frozen at every temperature. Anharmonicity, the long free paths of sound waves, any electrons' heat and a film's interfaces are left out.", "known_error": "It failed its check, and can read far too low. For 17 films of silicon nitride, silicon and carbon at room temperature, it gave a median 0.7 of the measured value, and 0.4 to 1.0 for eight in ten. It told them apart no better than one constant does. Hydrogenated silicon came out at a third of the measured value, and a bulk diamond-like carbon at under a tenth. Three carbon films read 0.8 to 1.5 at room temperature, and 0.4 to 0.9 at 100 K.", "at_300_k_w_per_m_k": 0.408, "along_x_y_and_z_at_300_k_w_per_m_k": [0.371, 0.403, 0.45], "by_temperature_w_per_m_k": {"100 K": 0.255, "150 K": 0.321, "200 K": 0.362, "250 K": 0.389, "300 K": 0.408, "400 K": 0.431, "500 K": 0.444, "600 K": 0.452}}, "dielectric_response": {"method": "Perturbation theory in r²SCAN+rVV10 by our DFT code, on a shifted 2×2×2 mesh, with the ions' part from the harmonic modes at Γ. One soft mode can dominate that part in a cell.", "known_error": "These weren't checked against measurements, and defect levels in a quenched cell's gap can inflate them. In 16 cells the electronic constant was a median 7% above that of a method in VASP, and the static one 11%.", "electronic_dielectric_constant": 7.26, "static_dielectric_constant": 9.32, "mean_born_charges_e": {"H": -0.41, "N": -2.43, "Si": 0.81}}, "notes_on_the_results": {"caution": ["Some or all of this glass's cells have partly unmixed, into domains about as wide as a cell. So the values can depend on the cell's size, and needn't be a uniform glass's."]}, "run_times": ["r²SCAN+rVV10 relaxation, perturbation theory with a field and Allen–Feldman sums in our DFT code (140 atoms): 2,446 s on 16 vCPUs (AMD EPYC)."]}